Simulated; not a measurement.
{"stack_from_the_bottom_up": "Rh(111) | 4 atomic planes of TaC(001) | Rh(111)", "subject": "The electrical resistance and the adhesion of a thin crystalline layer between two conductors, as at the floor of a via in a chip's wiring.", "series": ["Conductors on both sides of 4 atomic planes of TaC(001) (what changes is the conductor, and with it the match of the lattices)", "Liners between two crystals of Rh(111) (what changes is the liner, which is one sheet, a film of about 1 nm, or a few such films)"], "method": {"structure": "Plane-wave PAW r²SCAN in our DFT code, at 0 K, with a smooth cutoff centred on 450 eV and no spin–orbit coupling. The slab has 74 atoms and 31 Å², with vacuum beyond it and a dipole correction. Its crystals share one plane lattice, at which each bulk was relaxed along the normal. Each lead's outer planes keep that bulk's spacing, and the upper ones move as one block. The rest was relaxed with 28 k-points in the plane and 0.2 eV of Gaussian smearing, without spin.", "search": "The learned potentials PET-MAD-XS and PET-MAD proposed forms, in 360 relaxations and short anneals. Those varied each crystal's translation and twin, and the number of each lead's atoms at its face (by whole formula units), which come from or go to its bulk. 2 of 2 independent searches ended within 0.01 J/m² of PET-MAD's lowest. r²SCAN relaxed 4 forms, and the lowest that kept both leads' crystals whole is given. The faces, their terminations and orientation, and the repeat were chosen, and not searched. The interfaces were kept sharp, so mixing and reaction weren't tried.", "resistance": "Landauer transmission at zero bias between two semi-infinite perfect crystals, from plane-wave PAW DFT in our DFT code, in r²SCAN, PBEsol and LAK (the meta-GGA of Lebeda, Aschebrock and Kümmel), all on one structure. The junction's potential comes from a slab of 124 atoms, with about 15 Å or more of each crystal, k-points that span 38 Å or more, a Gaussian smearing of 0.1 eV and no search for lower electronic states. Each crystal's potential comes from a bulk run of its own. The plane waves fade out smoothly around 450 eV in r²SCAN, 390 eV in PBEsol and 570 eV in LAK. The conductance per area, G, is averaged over the electrons' energies at 300 K, with the atoms at rest, and is summed over 156 inequivalent k-points in r²SCAN, on a fixed mesh of 22×14. With G₁ and G₂ the perfect crystals' ballistic conductances, the specific resistance is 1/G − (1/G₁ + 1/G₂)/2, a formula that takes the arriving electrons' directions to be randomised. 1 fΩ m² is 10⁻¹⁵ Ω m².", "adhesion": "The work of adhesion parts two materials. A bare lead is left with a perfect, pure face, for which any atoms come from or go to its bulk, and a film stays on its other side. The stack has the same layers from both ends, so only its upper side was parted. Each half keeps the stack's plane lattice, and was shaken and relaxed by r²SCAN, with no search for reconstructions. The energies are single points with 58 k-points and 0.15 eV of smearing, extrapolated to none, each with a search for lower electronic states, which tries other magnetic orders in r²SCAN only. PBEsol and RPBE use r²SCAN's structures, scaled evenly to their own mean volume of the two leads."}, "checks_and_errors": {"resistance": "This method missed its lab check. On sharp joins of 27 pairs of elemental metals, the main method differed from the resistances measured in cold, mostly sputtered multilayers by a factor of 1.8 on average, with 16 too high, and several off by over threefold. A magnet counted by a quarter of the sum of its two spins' resistances. Without the 4 pairs that mix most in those samples the mean factor was 1.6. Where two pairs' measurements differ by over 75%, it ordered them rightly 83% of the time. Through a layer of h-BN it was many orders of magnitude under the one measurement, whose transferred sheet may not have been in clean contact. We found no usable measurement for a conducting liner, a residue or a compound's join. As a second code, SIESTA with TBtrans repeated 88 of our smaller junctions in PBEsol, on the same structures and by the same formula. Of those, 53 had a liner or residue, and 81 were drawn at random. It gave no result on 2 more. It hadn't finished 2 more. Our DFT code's whole resistance differed from SIESTA's by a median 1.9%, and by at most 17%.", "adhesion": "Works of adhesion missed our lab check, on 12 similar pairs, nearly all with Cu. Clean cells at 0 K differed from the measurements, most of which were made hot, by 99% of their size on average (10 too high).", "our_tests_of_these_stacks": "In 12 stacks, longer leads with refined k-points moved the resistance by under 4%, but by 9% through graphene. In eight, denser k-points moved the work by under 1%. Relaxing 4 Å more of each lead moved the work by up to 3%, and the resistance by up to 4% in six joins and by 5, 9 and 21% through three crystalline films. In 11 such stacks drawn at random, a search of twice the effort from another seed found a form over 0.01 J/m² lower once, by 0.08 J/m². The match matters more: Mo(001) | TiN(001) | Mo(001) had about three times the resistance and twice the adhesion with Mo[100] along TiN[110], atom for atom, as with their cube axes aligned, at 8:9 cells.", "limits": "The film has no vacancies or grain boundaries, and its atoms are at rest, so it lacks a real film's own resistivity, and its resistance needn't rise with its thickness. A real liner is often amorphous, off its formula or oxidised. A small repeat has no widely spaced misfit dislocations, and fixes the crystals' orientation and strain."}, "layers_in_r²SCAN": {"lower Rh": {"crystal": "fcc", "surface_cells": 5, "principal_strains_in_the_plane_percent": [-0.1, -1.4], "strain_along_the_normal_percent": 0.4}, "TaC": {"crystal": "rock salt", "surface_cells": 3, "principal_strains_in_the_plane_percent": [2.9, 0.3], "height_from_its_lowest_atom_to_its_highest_A": 6.78, "mean_and_largest_distance_of_an_atom_from_its_crystal's_site_A": [0.04, 0.1], "least_angle_between_its_closest_rows_of_metal_atoms_and_those_of_the_crystal_below_deg": 14}, "upper Rh": {"crystal": "fcc", "surface_cells": 5, "principal_strains_in_the_plane_percent": [-0.1, -1.4], "strain_along_the_normal_percent": 0.4, "least_angle_between_its_closest_rows_of_metal_atoms_and_those_of_the_crystal_below_deg": 14, "orientation": "the lower lead's"}, "atoms_added_to_the_lower_and_the_upper_lead's_perfect_face": [0, 0]}, "resistance": {"by_method": {"r²SCAN": {"specific_resistance_fOhm_m2": 1.86, "conductance_per_fOhm_m2": 0.4331, "perfect_crystal's_ballistic_conductance_per_fOhm_m2": 2.23, "percent_of_channels_reflected": 80.6, "change_in_the_resistance_on_every_other_k_point_percent": 0.9}, "PBEsol": {"specific_resistance_fOhm_m2": 1.83, "conductance_per_fOhm_m2": 0.4374, "perfect_crystal's_ballistic_conductance_per_fOhm_m2": 2.21, "percent_of_channels_reflected": 80.2, "change_in_the_resistance_on_every_other_k_point_percent": 0.6}, "LAK": {"specific_resistance_fOhm_m2": 1.92, "conductance_per_fOhm_m2": 0.4229, "perfect_crystal's_ballistic_conductance_per_fOhm_m2": 2.25, "percent_of_channels_reflected": 81.2, "change_in_the_resistance_on_every_other_k_point_percent": 2.1}}, "range_across_methods_as_percent_of_their_mean": 4.6, "what_it_adds_to_a_via_of_10_by_10_nm_in_r²SCAN_ohm": 18.6}, "adhesion": {"TaC | upper Rh": {"work_of_adhesion_J_m2": {"r²SCAN": 3.06, "PBEsol": 3.38, "RPBE": 2.47}, "work_functions_of_the_parted_faces_in_r²SCAN_eV": {"lower half": 3.57, "upper half": 5.16}}}, "with_copper_for_comparison": {"Cu(111) | 4 atomic planes of TaC(001) | Cu(111)": {"specific_resistance_fOhm_m2": {"r²SCAN": 2.02, "PBEsol": 1.99, "LAK": 2.07}, "work_of_adhesion_J_m2": {"r²SCAN": 1.88, "PBEsol": 2.13, "RPBE": 1.31}}}, "bonds_and_charges_in_r²SCAN": {"lower Rh | TaC": {"spacing_of_the_two_first_layers_A": 2.22, "their_ranges_of_heights_A": [0.46, 0.15], "pairs_of_the_two_materials": {"Rh-C": {"shortest_A": 2.07, "within_2.62_A": {"per_nm2": 9.7, "mean_A": 2.16}}, "Rh-Ta": {"shortest_A": 2.57, "within_3.44_A": {"per_nm2": 32.5, "mean_A": 2.85}}}, "atoms_at_the_interface": {"lower Rh": {"Rh": {"atoms": 5, "mean_bader_charge_e": -0.12, "mean_hirshfeld_moment_muB": -0.01}}, "TaC": {"Ta": {"atoms": 3, "mean_bader_charge_e": 1.96, "mean_hirshfeld_moment_muB": 0.0}, "C": {"atoms": 3, "mean_bader_charge_e": -1.72, "mean_hirshfeld_moment_muB": 0.0}}}}, "TaC | upper Rh": {"spacing_of_the_two_first_layers_A": 2.22, "their_ranges_of_heights_A": [0.15, 0.46], "pairs_of_the_two_materials": {"C-Rh": {"shortest_A": 2.07, "within_2.62_A": {"per_nm2": 9.7, "mean_A": 2.16}}, "Ta-Rh": {"shortest_A": 2.57, "within_3.44_A": {"per_nm2": 32.5, "mean_A": 2.85}}}, "atoms_at_the_interface": {"TaC": {"Ta": {"atoms": 3, "mean_bader_charge_e": 1.96, "mean_hirshfeld_moment_muB": 0.0}, "C": {"atoms": 3, "mean_bader_charge_e": -1.72, "mean_hirshfeld_moment_muB": 0.0}}, "upper Rh": {"Rh": {"atoms": 5, "mean_bader_charge_e": -0.12, "mean_hirshfeld_moment_muB": -0.01}}}}, "the leads' deeper relaxed planes": {"lower Rh": {"Rh": {"atoms": 10, "mean_bader_charge_e": -0.01, "mean_hirshfeld_moment_muB": -0.07}}, "upper Rh": {"Rh": {"atoms": 10, "mean_bader_charge_e": -0.01, "mean_hirshfeld_moment_muB": -0.07}}}, "net_bader_charge_e_per_nm2": {"lower Rh": -2.1, "TaC": 4.3, "upper Rh": -2.2}}, "notes": ["r²SCAN found moments of up to 0.4 μB in the stack, 0.4 μB in the lower half and 0.4 μB in the upper half, counting the slab's far faces. The other methods' single points lost them, so those moments may be an artefact of r²SCAN."], "structure": {"about": "The relaxed slab. Its first 10 atoms and its next 10 are perfect crystal, which the lower and the upper lead continue.", "cell_A": [[4.5905, 0.0, 0.0], [-2.2952, 6.71, 0.0], [0.0, 0.0, 42.0]], "atoms_A": [["Rh", 1.556, 5.368, 8.703], ["Rh", 3.851, 1.342, 8.703], ["Rh", -0.739, 4.026, 8.703], ["Rh", 1.556, 0.0, 8.703], ["Rh", 1.556, 2.684, 8.703], ["Rh", 3.093, 0.0, 6.5], ["Rh", 3.093, 2.684, 6.5], ["Rh", -1.498, 5.368, 6.5], ["Rh", 0.797, 1.342, 6.5], ["Rh", 0.797, 4.026, 6.5], ["Rh", 0.69, 3.141, 33.138], ["Rh", 0.69, 5.825, 33.138], ["Rh", 2.985, 1.799, 33.138], ["Rh", 2.985, 4.483, 33.138], ["Rh", 0.69, 0.457, 33.138], ["Rh", 1.449, 1.799, 35.342], ["Rh", 1.449, 4.483, 35.342], ["Rh", 3.744, 0.457, 35.342], ["Rh", -0.847, 3.141, 35.342], ["Rh", -0.847, 5.825, 35.342], ["Rh", 3.819, 1.245, 15.52], ["Rh", -0.772, 4.128, 15.516], ["Rh", -0.745, 6.701, 15.14], ["Rh", 1.5, 2.686, 15.605], ["Rh", 1.55, 5.382, 15.142], ["Rh", 3.074, 2.686, 13.199], ["Rh", -1.506, 5.356, 13.014], ["Rh", 0.769, 1.363, 13.123], ["Rh", 0.769, 4.008, 13.124], ["Rh", 3.085, 0.016, 13.015], ["Rh", 2.315, 4.015, 10.887], ["Rh", 0.023, 0.008, 10.862], ["Rh", 0.02, 2.684, 10.918], ["Rh", 0.023, 5.361, 10.862], ["Rh", 2.315, 1.354, 10.887], ["Ta", 1.082, 4.899, 17.619], ["Ta", 1.081, 0.476, 17.619], ["Ta", 3.389, 2.691, 17.687], ["C", 3.404, 0.475, 17.533], ["C", 1.136, 2.69, 17.642], ["C", -1.19, 4.905, 17.538], ["Ta", 3.421, 0.434, 19.813], ["Ta", 1.126, 2.694, 19.841], ["Ta", -1.17, 4.937, 19.825], ["C", 3.415, 2.687, 19.833], ["C", 1.119, 4.93, 19.8], ["C", 1.12, 0.448, 19.791], ["Ta", 3.415, 2.707, 22.03], ["Ta", 1.121, 4.914, 22.018], ["Ta", 1.12, 0.447, 22.002], ["C", -1.169, 4.921, 22.043], ["C", 3.421, 0.454, 22.01], ["C", 1.125, 2.693, 22.051], ["Ta", -1.133, 4.952, 24.223], ["Ta", 3.446, 0.45, 24.156], ["Ta", 1.164, 2.665, 24.223], ["C", 1.108, 0.451, 24.201], ["C", 3.431, 2.666, 24.309], ["C", 1.14, 4.946, 24.304], ["Rh", 0.745, 0.456, 26.237], ["Rh", 0.695, 3.151, 26.702], ["Rh", 0.722, 5.723, 26.327], ["Rh", 3.017, 1.897, 26.323], ["Rh", 2.991, 4.47, 26.701], ["Rh", -0.819, 5.843, 28.719], ["Rh", 1.477, 1.779, 28.719], ["Rh", 1.456, 4.496, 28.829], ["Rh", 3.762, 0.456, 28.643], ["Rh", -0.839, 3.125, 28.828], ["Rh", -0.073, 4.49, 30.98], ["Rh", 2.226, 0.457, 30.923], ["Rh", 2.223, 3.134, 30.98], ["Rh", 2.226, 5.837, 30.954], ["Rh", -0.069, 1.787, 30.955]]}, "run_times": ["r²SCAN relaxation of a bulk crystal, in our DFT code (1 atoms): 4 s on 8 vCPUs (AMD EPYC).", "r²SCAN relaxation of a bulk crystal, in our DFT code (2 atoms): 11 s on 16 vCPUs (Intel Xeon).", "r²SCAN relaxation of the bulk crystals on their common plane lattice, in our DFT code (1 atoms): 153 s on 16 vCPUs (Intel Xeon).", "search for the stack's forms with the learned potentials PET-MAD-XS and PET-MAD, 2 runs (74 atoms): 386 to 391 s each on 16 vCPUs (AMD EPYC).", "r²SCAN relaxation of the stack, in our DFT code, 4 runs (73 to 74 atoms): 363 to 1,773 s each on 16 vCPUs (AMD EPYC, Intel Xeon).", "r²SCAN single point of a strained bulk crystal, in our DFT code (1 atoms): 124 s on 16 vCPUs (Intel Xeon).", "r²SCAN single point, in our DFT code, 3 runs (25 to 74 atoms): 1,329 to 5,058 s each on 16 vCPUs (AMD EPYC, Intel Xeon).", "r²SCAN relaxation of one of the parted halves, in our DFT code, 2 runs (25 to 49 atoms): 95 to 103 s each on 16 vCPUs (AMD EPYC, Intel Xeon).", "PBEsol relaxation of a bulk crystal, in our DFT code (1 atoms): 9 s on 8 vCPUs (AMD EPYC).", "PBEsol single point, in our DFT code, 3 runs (25 to 74 atoms): 97 to 480 s each on 16 vCPUs (AMD EPYC).", "RPBE relaxation of a bulk crystal, in our DFT code (1 atoms): 6 s on 8 vCPUs (AMD EPYC).", "RPBE single point, in our DFT code, 3 runs (25 to 74 atoms): 112 to 516 s each on 16 vCPUs (AMD EPYC).", "r²SCAN transmission in our DFT code (124 atoms): 53 s on one H100.", "PBEsol transmission in our DFT code (124 atoms): 51 s on one H100.", "LAK transmission in our DFT code (124 atoms): 66 s on one H100."]}